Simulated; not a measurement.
{"formula": "CdS2", "space_group": "Pa-3", "property": "point defect", "of": {"defect": "Cl on S's site"}, "method": {"name": "r²SCAN supercell at one k-point, searched from several starting structures in PBEsol, corrected for its size, and set against HSE06's band edges", "program": "VASP 6.6.1, with our DFT code for the band edges and the permittivity, and pydefect 0.10.1 for the correction", "known_error": "Twenty donors' levels were 0.15 eV from measured ones on average, but the seven deeper than 0.1 eV were 0.4 off and the worst 1.4, and localised holes were up to 0.8 eV too deep; formation energies were 0.5 eV off for Schottky and Frenkel pairs, nearly all in halides, and a like calculation of neutral oxygen vacancies was 0.8 eV off."}, "notes": ["Charges from +1 to −1 were calculated, in a supercell of 48 atoms whose images lie 11.0 Å apart. There, at one mean-value k-point, away from Γ, VASP relaxed ten defect structures with PBEsol, and then, with r²SCAN, the best at each charge that the defect held. A relaxation stops, often at its first step in the second functional, once it is predicted to gain under 4 meV more in the first or 8 meV in the second, and that gain is counted. One that runs out of steps may have up to 50 meV left. The size correction (after Kumagai and Oba) uses a static permittivity of 13.0.", "Only the nearest neighbours are listed, so longer bonds may be left out.", "The remaining notes are on the crystal's structure and ground state.", "The gap in r²SCAN is typically 20 to 30% too narrow, by our tests."], "caution": "Some of these results are doubtful; see the notes after them.", "values": {"host_band_gap_eV": 2.2, "stable_charges": [0, -1], "further_charges_may_be_stable": true, "transition_levels": [{"charges": "0/-1", "above_valence_band_eV": 0.58, "below_conduction_band_eV": 1.61, "kind": "hole localised at the defect"}], "formation_energy_with_fermi_level_at_valence_band_top_eV": {"+1": 1.22, "0": 1.16, "-1": 1.74}, "formation_energy_with_fermi_level_in_mid_gap_eV": 0.64, "growth_for_these_energies": {"favours_the_defect": "most", "chemical_potentials_from_elements_at_0_K_eV": {"Cl": -1.26, "S": 0.0}, "in_equilibrium_with": ["the phases into which the crystal would decompose, in its place", "elemental S", "solid CdS from the Materials Project", "solid CdCl₂ from the Materials Project"]}, "unpaired_electrons": {"0": 1, "-1": 0}, "capture_of_a_carrier": {"charge_before": 0, "captures": "electron", "zero_phonon_line_eV": 1.61, "relaxation_energy_eV": 0.63, "mean_phonon_energy_meV": 26, "huang_rhys_factor": 24.0, "classical_barrier_to_nonradiative_capture_eV": 0.39, "emission_peak_if_radiative_eV": 0.99, "emission_width_at_300_K_eV": 0.44}}, "structure": {"cell": {"a": 6.346}, "sites": [["Cd", "4a", 0, 0, 0], ["S", "8c", 0.4054, 0.4054, 0.4054]], "relaxed_in": "r²SCAN", "starting_structure": "a calculated one from the Materials Project"}, "ground_state": {"method": "r²SCAN", "program": "our DFT code", "energy_above_hull_meV_per_atom": 51, "magnetic_order": "none"}, "notes_on_the_results": {"notes": ["Aligned by the mean electrostatic potential, HSE06's valence-band top lies 0.39 eV below r²SCAN's, and its conduction-band bottom 0.21 eV above r²SCAN's, whose gap is 1.59 eV with the supercell's settings. Unless it is said below, a deep level stays put while those edges move, so its depth changes by that edge's shift.", "At the level (0/−1) the hole is localised on a single S (one with 3 Cd neighbours). Its energy is taken from the orbital that it empties, in the distorted cell with that orbital filled, since r²SCAN would spread it out, and moves with the valence-band top from r²SCAN to HSE06. It isn't known whether the defect can turn positive, since no starting structure put a second hole into the first one's distortion.", "At a charge of −1, it has 3 Cd at 2.66 Å and 1 S at 3.10 Å, where S had 1 S at 2.08 Å and 3 Cd at 2.71 Å, and lies 0.7 Å off the site. At a charge of 0 the defect has the localised hole. 62% of its orbital is on one S, with 19% on one Cl nearby. The S's 3 bonds to Cd, of 2.49 Å, lengthen by 0.10 Å. Farther out, one Cl at 3.10 Å moves most, by 0.36 Å inwards.", "At a charge of +1 it or the atoms near it can rearrange, but the best such structure that was found misses being stable by 0.07 eV where it comes nearest: it has 1 S at 2.07 Å, where S had 1 S at 2.08 Å.", "These energies put the crystal 51 meV per atom above its competing phases of other formulas, so it is taken as level with them, which narrows the chemical potentials' range or fixes them.", "At a charge of 0 the defect can capture an electron from the conduction-band bottom, which frees 1.61 eV. The atoms then move, by 3.7 amu^½ Å in mass-weighted distance, and give 0.63 eV to phonons, so the emission peaks at 0.99 eV. Of that relaxation, 0.18 eV is the correction for the cell's size, mostly for the ions' polarisation beyond it. The motion and its forces are only those within the cell. By the forces that set off that motion, the phonons' mean energy is 26 meV, and so the Huang–Rhys factor is 24. That makes the band 0.30 eV wide at half its height in the cold, and 0.44 eV at 300 K. The two states' parabolas cross 0.39 eV up, which is the classical barrier to capture without light. Any error in HSE06's gap passes into these energies. Stiff modes rule the phonons' mean energy, so the Huang–Rhys factor is a lower bound. The electron is taken from its band's edge, though by this method it first traps itself in this crystal, by 0.65 eV, which would lower the zero-phonon line by as much. In our tests in GaN, this method's emission peaks were 0.15 to 0.9 eV too low.", "Cl₂ is taken as no richer than at 1000 K and 1 bar, and all else is at 0 K. With the Fermi level less than 0.46 eV below the conduction-band bottom its energy is below zero, so it would form until it had pushed the Fermi level back. No growth is in equilibrium with so unstable a crystal. Its own atoms' chemical potentials are on average 0.05 eV higher than those that are used, and one element's may be many times that, which would shift the formation energies, but not the levels."]}, "run_times": {"this_property": ["Our DFT code, r²SCAN single point (12 atoms, 54 k-points): 6 s on 4 vCPUs (Intel Xeon).", "Our DFT code, HSE06 single point with band energies (12 atoms, 54 k-points, bands at 2 k-points): 40 s on 16 vCPUs (AMD EPYC).", "Our DFT code, r²SCAN single point with band energies (12 atoms, 5×5×5 k-mesh, bands at 4 k-points): 6 s on 4 vCPUs (AMD EPYC).", "Our DFT code, r²SCAN DFPT Γ-point phonons, permittivity and Born charges with their ground state (12 atoms, 54 k-points, further k-points of its own for the field's response): 17 s on 16 vCPUs (AMD EPYC).", "pydefect, finite-size charge corrections, 12 runs: 2 to 3 s each on 4 vCPUs (AMD EPYC), summing to 34 s.", "Its runs, timed or not, include those on the perfect crystal, and any on an element, but not those behind its hull of competing phases."]}}